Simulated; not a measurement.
{"stack_from_the_bottom_up": "RhAl(110) | about 15 O atoms per nm² | RhAl(110)", "subject": "The electrical resistance and the adhesion of a join that holds foreign atoms, such as an etch, a precursor or the air leaves, as at the floor of a via in a chip's wiring.", "series": ["Conductors on both sides of about 15 O atoms per nm² (what changes is the conductor)", "O between two crystals of RhAl(110) (what changes is its amount)"], "method": {"structure": "Plane-wave PAW r²SCAN in our DFT code, at 0 K, with a smooth cutoff centred on 540 eV and no spin–orbit coupling. The slab has 117 atoms and 63 Å², with vacuum beyond it and a dipole correction. Its crystals share one plane lattice, at which each bulk was relaxed along the normal. Each lead's outer planes keep that bulk's spacing, and the upper ones move as one block. The rest was relaxed with 12 k-points in the plane and 0.2 eV of Gaussian smearing, without spin.", "search": "The learned potentials PET-MAD-XS and PET-MAD proposed forms, in 1,440 relaxations and short anneals. Those varied each crystal's translation and twin, the foreign atoms' places, those of a compound's unlike atoms, and the number of each lead's atoms at its face (by whole formula units), which come from or go to its bulk. 3 of 4 independent searches ended within 0.01 J/m² of PET-MAD's lowest. r²SCAN relaxed 14 forms, and a further search followed. It started from the given form of the same residue in NiAl and RuAl, scaled and with this conductor's atoms. Searches like the first went on from there, for 495 relaxations and anneals. r²SCAN relaxed 10 new forms, and the lowest of all that kept both leads' crystals whole is given. The first searches missed it, so a lower one may well exist. The faces, their orientation and the repeat were chosen, and the foreign atoms were kept at the join and from forming a gas's molecules, so their loss wasn't tried.", "resistance": "Landauer transmission at zero bias between two semi-infinite perfect crystals, from plane-wave PAW DFT in our DFT code, in r²SCAN, PBEsol and LDA, all on one structure. The junction's potential comes from a slab of 217 atoms, with about 15 Å or more of each crystal, k-points that span 38 Å or more, a Gaussian smearing of 0.1 eV and no search for lower electronic states. Each crystal's potential comes from a bulk run of its own. The plane waves fade out smoothly around 540 eV in r²SCAN, 510 eV in PBEsol and 540 eV in LDA. The conductance per area, G, is averaged over the electrons' energies at 300 K, with the atoms at rest, and is summed over 86 inequivalent k-points in r²SCAN, on a fixed mesh of 14×12. With G₁ and G₂ the perfect crystals' ballistic conductances, the specific resistance is 1/G − (1/G₁ + 1/G₂)/2, a formula that takes the arriving electrons' directions to be randomised. G is both spins' sum, as if they mixed freely in the crystals. 1 fΩ m² is 10⁻¹⁵ Ω m².", "adhesion": "The work of separation is the least that was found for a cut at the join, with the foreign atoms free to take any place on either face, so a fast crack may need more. The leads' atoms only relax after each such move, though that can rebuild a face. None comes from or goes to the bulk on parting, so the faces keep any vacancies of the join. The potentials relaxed 985 partings, and r²SCAN their best 4. Those came from two independent searches, whose works differed by 0.23 J/m² (14.3%). They tried other places for the foreign atoms only in cuts that ran among them or within about a plane of the nearest, though then from any depth, and only relaxed the other cuts. Each half keeps the stack's plane lattice, and was shaken and relaxed by r²SCAN, with no other search for reconstructions. The energies are single points with 26 k-points and 0.15 eV of smearing, extrapolated to none, each with a search for lower electronic states, which tries other magnetic orders in r²SCAN only. PBEsol and RPBE use r²SCAN's structures, scaled evenly to their own mean volume of the two leads."}, "checks_and_errors": {"resistance": "This method missed its lab check. On sharp joins of 27 pairs of elemental metals, the main method differed from the resistances measured in cold, mostly sputtered multilayers by a factor of 1.8 on average, with 16 too high, and several off by over threefold. A magnet counted by a quarter of the sum of its two spins' resistances. Without the 4 pairs that mix most in those samples the mean factor was 1.6. Where two pairs' measurements differ by over 75%, it ordered them rightly 83% of the time. Through a layer of h-BN it was many orders of magnitude under the one measurement, whose transferred sheet may not have been in clean contact. We found no usable measurement for a conducting liner, a residue or a compound's join. As a second code, SIESTA with TBtrans repeated 88 of our smaller junctions in PBEsol, on the same structures and by the same formula. Of those, 53 had a liner or residue, and 81 were drawn at random. It gave no result on 2 more. It hadn't finished 2 more. Our DFT code's whole resistance differed from SIESTA's by a median 1.9%, and by at most 17%.", "adhesion": "Works of adhesion missed our lab check, on 12 similar pairs, nearly all with Cu. Clean cells at 0 K differed from the measurements, most of which were made hot, by 99% of their size on average (10 too high).", "our_tests_of_these_stacks": "In 12 stacks, longer leads with refined k-points moved the resistance by under 4%, but by 9% through graphene. In eight, denser k-points moved the work by under 1%. The structure is far less sure. Nearly tied forms have differed twofold in resistance. In ten such joins a repeat of 1.6 to 2 times the area, with nearly the same amount, changed the resistance by a median 11% and by up to 33%. It changed the work by a median 11% and by up to 43%, except that the weakest join's doubled. Those changes include any misses of the searches. In 12 drawn at random, a search of twice the effort from another seed ended over 0.01 J/m² lower twice and higher twice, by up to 0.09 J/m² (about 4% of a typical work). ", "limits": "A join with foreign atoms is in the lowest form that was found with the conductors' faces free to rearrange, and not as a process would leave it. Leads of one conductor are aligned or twinned, so their clean join has no ordinary grain boundary and little or no resistance, whereas two conductors' has its own. The repeat is too small for wide islands. Semilocal functionals can make an oxide or a halide conduct too well."}, "layers_in_r²SCAN": {"lower RhAl": {"crystal": "CsCl type", "surface_cells": 5, "principal_strains_in_the_plane_percent": [0.0, 0.0], "strain_along_the_normal_percent": 0.0}, "O": {"atoms": {"O": 9}, "atoms_per_nm2": 14.3, "range_of_their_heights_A": 1.15}, "upper RhAl": {"crystal": "CsCl type", "surface_cells": 5, "principal_strains_in_the_plane_percent": [0.0, 0.0], "strain_along_the_normal_percent": 0.0, "least_angle_between_its_closest_rows_and_those_of_the_crystal_below_deg": 0}, "the_conductor's_atoms_at_the_join_beyond_two_perfect_faces": 8}, "resistance": {"by_method": {"r²SCAN": {"specific_resistance_fOhm_m2": 14.2, "conductance_per_fOhm_m2": 0.06029, "perfect_crystal's_ballistic_conductance_per_fOhm_m2": 0.414, "percent_of_channels_reflected": 85.4, "specific_resistance_by_spin_fOhm_m2": {"up": 22.2, "down": 37.9}, "change_in_the_resistance_on_every_other_k_point_percent": 1.3}, "PBEsol": {"specific_resistance_fOhm_m2": 10.6, "conductance_per_fOhm_m2": 0.07716, "perfect_crystal's_ballistic_conductance_per_fOhm_m2": 0.421, "percent_of_channels_reflected": 81.7, "specific_resistance_by_spin_fOhm_m2": {"up": 21.1, "down": 21.1}, "change_in_the_resistance_on_every_other_k_point_percent": 0.2}, "LDA": {"specific_resistance_fOhm_m2": 10.5, "conductance_per_fOhm_m2": 0.07784, "perfect_crystal's_ballistic_conductance_per_fOhm_m2": 0.424, "percent_of_channels_reflected": 81.6, "specific_resistance_by_spin_fOhm_m2": {"up": 20.9, "down": 20.9}, "change_in_the_resistance_on_every_other_k_point_percent": 0.3}}, "range_across_methods_as_percent_of_their_mean": 31.4, "what_it_adds_to_a_via_of_10_by_10_nm_in_r²SCAN_ohm": 142, "spin": "r²SCAN's resistance is with spin, and with moments of up to 0.4 μB at or near the join. Without spin the same structure has 12.6 fΩ m² (11% less). PBEsol and LDA lost those moments, which may be an artefact of r²SCAN, so the value without spin is the one to compare across methods.", "r²SCAN_without_spin": {"specific_resistance_fOhm_m2": 12.6, "conductance_per_fOhm_m2": 0.06642, "perfect_crystal's_ballistic_conductance_per_fOhm_m2": 0.414, "percent_of_channels_reflected": 84.0, "change_in_the_resistance_on_every_other_k_point_percent": 0.2}}, "adhesion": {"the weakest cut": {"work_of_separation_J_m2": {"r²SCAN": 1.57, "PBEsol": 1.66, "RPBE": 0.96}, "O_atoms_on_each_half": {"lower": 0, "upper": 9}, "outer_layers_of_each_relaxed_half_ending_at_its_face": {"lower": "5 Al + 5 Rh / 7 Rh + 3 Al", "upper": "7 Rh + 3 Al / 9 O + 8 Al (over 1.3 Å)"}, "work_functions_of_the_parted_faces_in_r²SCAN_eV": {"lower half": 4.91, "upper half": 4.58}}}, "other_low_forms": [{"r²SCAN_energy_over_the_given_form_J_m2": 0.105, "r²SCAN_specific_resistance_fOhm_m2": 15.5, "spin": "Unlike the given form's, its transmission has no moments."}], "with_copper_for_comparison": {"Cu(111) | about 15 O atoms per nm² | Cu(111)": {"specific_resistance_fOhm_m2": {"r²SCAN": 2.24, "PBEsol": 2.09, "LAK": 2.35}, "work_of_separation_J_m2": {"r²SCAN": 0.81, "PBEsol": 0.86}, "notes": ["On parting, 12 Cu of the leads moved by over 1 Å (up to 3.9), and the work includes whatever that rebuilding gains."]}}, "bonds_and_charges_in_r²SCAN": {"O": {"its_atoms": {"O": {"atoms": 9, "mean_bader_charge_e": -1.75, "mean_hirshfeld_moment_muB": 0.0}}, "their_neighbours": {"O-O": {"shortest_A": 2.52}, "O-Al": {"shortest_A": 1.77, "within_2.24_A": {"for_each_atom": 3.3, "mean_A": 1.87}}, "O-Rh": {"shortest_A": 2.25, "within_2.5_A": {"for_each_atom": 0.3, "mean_A": 2.34}}}, "the_leads'_atoms_within_its_range_of_heights": {"Al": {"atoms": 1, "mean_bader_charge_e": 2.35, "mean_hirshfeld_moment_muB": 0.0}}, "the_leads'_atoms_that_it_touches_beyond_that_range": {"Al": {"atoms": 13, "mean_bader_charge_e": 2.24, "mean_hirshfeld_moment_muB": 0.0}, "Rh": {"atoms": 3, "mean_bader_charge_e": -0.98, "mean_hirshfeld_moment_muB": 0.14}}}, "the leads' deeper relaxed planes": {"lower RhAl": {"Al": {"atoms": 10, "mean_bader_charge_e": 2.14, "mean_hirshfeld_moment_muB": 0.0}, "Rh": {"atoms": 10, "mean_bader_charge_e": -1.9, "mean_hirshfeld_moment_muB": 0.0}}, "upper RhAl": {"Rh": {"atoms": 10, "mean_bader_charge_e": -1.9, "mean_hirshfeld_moment_muB": 0.01}, "Al": {"atoms": 10, "mean_bader_charge_e": 2.14, "mean_hirshfeld_moment_muB": 0.0}}}, "net_bader_charge_e_per_nm2": {"O": -25.1}}, "notes": ["The given form has 8 more of the conductor's atoms than two perfect faces. That takes diffusion, so a real interface needn't reach it. ", "From the bottom up, the repeat's layers of atoms around the O are 7 Rh + 3 Al (over 0.6 Å) / 4 Al + 4 O / 5 O + 4 Al / 7 Rh + 3 Al / 5 Al + 5 Rh, with 2.1, 1.1, 2.1 and 2.2 Å between their mean heights. The plane there that the fewest bonds between the leads' atoms cross has 7% as many as in the lower crystal, counting a bond as fading from 2.66 to 2.97 Å.", "On parting, 8 Al of the leads moved by over 1 Å (up to 3.0), and the work includes whatever that rebuilding gains.", "In PBEsol and LDA: some or all of the moments that the run started with faded.", "The largest moment between the leads is 0.4 μB in r²SCAN, 0.0 μB in PBEsol and 0.0 μB in LDA.", "r²SCAN found moments of up to 0.4 μB in the stack and 0.2 μB in the lower half, counting the slab's far faces. The other methods' single points lost them, so those moments may be an artefact of r²SCAN."], "structure": {"about": "The relaxed slab. Its first 20 atoms and its next 20 are perfect crystal, which the lower and the upper lead continue.", "cell_A": [[7.296, 0.0, 0.0], [2.432, 8.5984, 0.0], [0.0, 0.0, 35.0]], "atoms_A": [["Al", 7.296, 2.58, 8.606], ["Al", 2.432, 6.019, 8.606], ["Al", 2.432, 0.86, 8.606], ["Al", 4.864, 4.299, 8.606], ["Al", 7.296, 7.739, 8.606], ["Rh", 4.864, 1.72, 8.606], ["Rh", 7.296, 5.159, 8.606], ["Rh", 0.0, 0.0, 8.606], ["Rh", 2.432, 3.439, 8.606], ["Rh", 4.864, 6.879, 8.606], ["Al", 6.08, 0.86, 6.5], ["Al", 1.216, 4.299, 6.5], ["Al", 3.648, 7.739, 6.5], ["Al", 3.648, 2.58, 6.5], ["Al", 6.08, 6.019, 6.5], ["Rh", 3.648, 0.0, 6.5], ["Rh", 6.08, 3.439, 6.5], ["Rh", 8.512, 6.879, 6.5], ["Rh", 1.216, 1.72, 6.5], ["Rh", 3.648, 5.159, 6.5], ["Rh", 4.932, 4.157, 26.694], ["Rh", 7.364, 7.596, 26.694], ["Rh", 7.364, 2.437, 26.694], ["Rh", 2.5, 5.876, 26.694], ["Rh", 2.5, 0.717, 26.694], ["Al", 7.364, 5.016, 26.694], ["Al", 2.5, 8.456, 26.694], ["Al", 2.5, 3.297, 26.694], ["Al", 4.932, 6.736, 26.694], ["Al", 4.932, 1.577, 26.694], ["Rh", 6.148, 5.876, 28.8], ["Rh", 6.148, 0.717, 28.8], ["Rh", 1.284, 4.157, 28.8], ["Rh", 3.716, 7.596, 28.8], ["Rh", 3.716, 2.437, 28.8], ["Al", 8.58, 6.736, 28.8], ["Al", 1.284, 1.577, 28.8], ["Al", 3.716, 5.016, 28.8], ["Al", 6.148, 8.456, 28.8], ["Al", 6.148, 3.297, 28.8], ["Al", 2.662, 6.89, 16.945], ["Al", 4.773, 6.005, 18.315], ["Al", 5.961, 6.006, 15.18], ["Al", 6.303, 8.381, 20.121], ["Al", 8.467, 4.362, 15.194], ["Rh", 8.43, 6.841, 14.761], ["Rh", 1.328, 1.851, 14.81], ["Rh", 3.591, 5.127, 14.862], ["Rh", 3.593, 7.881, 15.032], ["Rh", 6.171, 3.438, 14.787], ["Al", 2.455, 6.015, 12.816], ["Al", 2.421, 0.855, 12.785], ["Al", 4.856, 4.294, 12.847], ["Al", 7.282, 7.753, 12.774], ["Al", 7.292, 2.562, 12.803], ["Rh", 7.292, 5.162, 12.79], ["Rh", 7.278, -0.002, 12.723], ["Rh", 2.442, 3.45, 12.807], ["Rh", 4.866, 6.864, 12.787], ["Rh", 4.856, 1.705, 12.805], ["Al", 1.22, 4.3, 10.745], ["Al", 3.641, 7.736, 10.724], ["Al", 3.655, 2.581, 10.752], ["Al", 6.083, 6.009, 10.729], ["Al", 6.068, 0.871, 10.724], ["Rh", 6.079, 3.443, 10.692], ["Rh", 8.506, 6.868, 10.674], ["Rh", 1.224, 1.735, 10.678], ["Rh", 3.653, 5.156, 10.685], ["Rh", 3.638, -0.005, 10.678], ["Rh", 3.843, 7.704, 20.468], ["Rh", 3.644, 2.389, 20.516], ["Rh", 6.164, 5.835, 20.426], ["Rh", 6.195, 0.759, 20.537], ["Rh", 8.718, 6.702, 20.172], ["Al", 7.292, 7.794, 16.856], ["Al", 6.015, 3.342, 20.102], ["Al", 4.579, 1.856, 18.33], ["Al", 3.842, 2.523, 15.309], ["Al", 2.195, 0.412, 17.11], ["Rh", 2.508, 0.719, 22.518], ["Rh", 4.926, 4.161, 22.541], ["Rh", 7.351, 7.574, 22.494], ["Rh", 7.362, 2.443, 22.499], ["Rh", 2.493, 5.905, 22.516], ["Al", 4.94, 1.574, 22.495], ["Al", 7.371, 5.022, 22.491], ["Al", 2.511, 8.439, 22.474], ["Al", 2.48, 3.325, 22.529], ["Al", 4.926, 6.729, 22.468], ["Rh", 3.712, 2.43, 24.618], ["Rh", 6.148, 5.881, 24.615], ["Rh", 6.151, 0.713, 24.607], ["Rh", 1.281, 4.159, 24.623], ["Rh", 3.715, 7.593, 24.621], ["Al", 6.151, 3.291, 24.564], ["Al", 8.574, 6.742, 24.571], ["Al", 1.279, 1.573, 24.56], ["Al", 3.72, 5.014, 24.587], ["Al", 6.147, 8.453, 24.56], ["O", 3.519, 2.621, 17.129], ["Al", 2.676, 3.885, 18.118], ["Rh", 6.235, 0.816, 15.386], ["O", 3.912, 0.163, 18.097], ["O", 1.23, 1.575, 18.111], ["O", 8.483, 6.892, 17.946], ["O", 8.311, 4.129, 17.246], ["O", 3.953, 7.59, 18.044], ["Rh", 1.186, 4.047, 20.475], ["Rh", 3.585, 5.013, 20.211], ["Al", 1.293, 1.592, 19.953], ["Al", 7.481, 5.383, 18.328], ["O", 3.472, 5.265, 17.203], ["O", 6.072, 2.812, 18.274], ["Al", 7.332, 2.439, 17.048], ["Rh", 3.659, 0.018, 14.821], ["O", 6.194, 6.069, 17.136]]}, "run_times": ["r²SCAN relaxation of a bulk crystal, in our DFT code (2 atoms): 10 s on 16 vCPUs (Intel Xeon).", "r²SCAN relaxation of the bulk crystals on their common plane lattice, in our DFT code (2 atoms): 16 s on 16 vCPUs (Intel Xeon).", "search for the stack's forms with the learned potentials PET-MAD-XS and PET-MAD, 6 runs (109 to 119 atoms): 1,173 to 3,623 s each on 16 vCPUs (AMD EPYC, Intel Xeon).", "r²SCAN relaxation of the stack, in our DFT code, 14 runs (107 to 117 atoms): 193 to 887 s each on 16 vCPUs (AMD EPYC, Intel Xeon).", "r²SCAN single point of a strained bulk crystal, in our DFT code (2 atoms): 52 s on 16 vCPUs (Intel Xeon).", "r²SCAN relaxation of the stack, in our DFT code, 10 runs (117 to 119 atoms): 17 to 37 s each on one H100.", "r²SCAN single point, in our DFT code, 2 runs (117 atoms): 63 to 72 s each on one H100.", "search for the weakest cut with the learned potentials PET-MAD-XS and PET-MAD, 2 runs (117 atoms): 531 to 866 s each on 16 vCPUs (AMD EPYC).", "r²SCAN relaxation of one of the parted halves, in our DFT code, 8 runs (50 to 67 atoms): 10 to 20 s each on one H100.", "r²SCAN single point, in our DFT code, 2 runs (50 to 67 atoms): 446 to 1,399 s each on 16 vCPUs (AMD EPYC, AMD EPYC 9755).", "PBEsol relaxation of a bulk crystal, in our DFT code (2 atoms): 23 s on 16 vCPUs (Intel Xeon).", "PBEsol single point, in our DFT code, 2 runs (50 to 67 atoms): 228 to 595 s each on 16 vCPUs (Intel Xeon).", "RPBE relaxation of a bulk crystal, in our DFT code (2 atoms): 13 s on 16 vCPUs (Intel Xeon).", "RPBE single point, in our DFT code, 2 runs (50 to 67 atoms): 303 to 631 s each on 16 vCPUs (AMD EPYC 9755, Intel Xeon).", "PBEsol single point, in our DFT code, 2 runs (109 to 117 atoms): 24 to 26 s each on one H100.", "RPBE single point, in our DFT code, 2 runs (109 to 117 atoms): 23 to 32 s each on one H100.", "r²SCAN transmission in our DFT code, 4 runs (209 to 217 atoms): 83 to 188 s each on one H100.", "PBEsol transmission in our DFT code, 2 runs (209 to 217 atoms): 79 to 160 s each on one H100.", "LDA transmission in our DFT code (217 atoms): 170 s on one H100.", "r²SCAN single point, in our DFT code, 3 runs (109 atoms): 477 to 744 s each on 32 vCPUs (AMD EPYC, Intel Xeon).", "PBEsol single point of a strained bulk crystal, in our DFT code (2 atoms): 14 s on 16 vCPUs (AMD EPYC).", "RPBE single point of a strained bulk crystal, in our DFT code (2 atoms): 11 s on 16 vCPUs (AMD EPYC).", "LAK transmission in our DFT code (209 atoms): 105 s on one H100."]}